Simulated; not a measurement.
{"formula": "MgMo3S4", "space_group": "P-1", "property": "self-trapping of a carrier as a small polaron", "of": {"carrier": "electron"}, "method": {"name": "r²SCAN supercell at one k-point, searched from several distortions in PBEsol, with the carrier's self-interaction avoided by taking its energy from an orbital of the distorted, neutral cell and its forces from a run with a twentieth of it", "program": "VASP 6.6.1, with our DFT code for the permittivities", "known_error": "In 34 cases in oxides and halides, of which only three were free holes, it agreed with measurement on whether a carrier traps itself."}, "notes": ["A starting distortion around a single atom was calculated for Mo, and for no other element.", "Only a few of the crystal's bonds and sites were distorted, so a trap elsewhere isn't ruled out.", "The remaining notes are on the crystal's structure and ground state.", "The gap in r²SCAN is typically 20 to 30% too narrow, by our tests."], "caution": "The crystal's structure or ground state is in some doubt; see the notes after the results.", "structure": {"cell": {"a": 6.691, "b": 6.627, "c": 6.571, "alpha": 98.09, "beta": 90.94, "gamma": 100.07}, "sites": [["Mg", "2i", 0.1026, 0.291, -0.0169], ["Mo", "2i", 0.2359, 0.0313, 0.4164], ["Mo", "2i", 0.3962, 0.7282, 0.5411], ["Mo", "2i", 0.4562, 0.0957, 0.7694], ["S", "2i", 0.1128, 0.8767, 0.7312], ["S", "2i", 0.2101, 0.673, 0.2027], ["S", "2i", 0.2894, 0.3616, 0.636], ["S", "2i", 0.402, 0.2061, 0.1441]], "relaxed_in": "r²SCAN", "starting_structure": "a calculated one from the Materials Project"}, "values": {"trapping_energy_eV": 0.0}, "ground_state": {"method": "r²SCAN", "program": "our DFT code", "energy_above_hull_meV_per_atom": 0, "magnetic_order": "none"}, "notes_on_the_results": {"notes": ["The supercell has 48 atoms, and its images lie 9.5 Å apart. In that cell, at one mean-value k-point, away from Γ, VASP relaxed five starting distortions with PBEsol, in which none bound the electron, and then the likeliest of them with r²SCAN. In r²SCAN, at that k-point, the undistorted cell's lowest empty orbital is 89% on Mo and 8% on S, counting only what lies within spheres about the atoms, which would miss much of it if it is s-like.", "No self-trapped electron was found. From the likeliest starting structure it spread too far to count as localised in both functionals, even when the forces that it exerts on the atoms were artificially increased. So the trapping energy is given as 0. A large polaron, wider than the cell, isn't ruled out.", "The remaining notes are on the crystal's structure and ground state.", "The crystal's relaxation moved far from the starting structure."]}, "run_times": {"this_property": ["Our DFT code, r²SCAN single point (16 atoms, 36 k-points): 9 s on 4 vCPUs (AMD EPYC).", "Our DFT code, r²SCAN DFPT Γ-point phonons, permittivity and Born charges with their ground state (16 atoms, 90 k-points, further k-points of its own for the field's response): 74 s on 16 vCPUs (AMD EPYC)."]}}